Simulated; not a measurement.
{"formula": "Pd2PtAg2Au2", "space_group": "C2/m", "property": "plasma frequency and Fermi velocity", "method": {"name": "r²SCAN", "program": "The DFT code and BoltzTraP2 26.3.1", "known_error": "In our tests on 28 metals, its plasma frequencies missed the measured ones by 13% in the median and were mostly too high, most of all in the magnets Fe and FeSn, at 1.7 and 2.6 times the measured."}, "notes": ["BoltzTraP2 interpolated the bands from 11165 irreducible k-points. The sums over the Fermi surface are at 300 K, without spin–orbit coupling. The plasma frequency is Drude's, unscreened. All electrons are taken to have one mean free path λ, which isn't calculated. Correlations that make electrons heavier are left out."], "values": {"plasma_frequency_eV": 4.16, "rms_fermi_velocity_1e5_m_per_s": 4.81, "resistivity_times_mean_free_path_1e-16_ohm_m2": 17.1, "lowest_plasma_frequency_eV": 3.84, "highest_plasma_frequency_eV": 4.51, "resistivity_times_mean_free_path_along_best_axis_1e-16_ohm_m2": 14.9, "resistivity_times_mean_free_path_along_worst_axis_1e-16_ohm_m2": 20.4}, "structure": {"cell": {"a": 8.921, "b": 4.076, "c": 6.344, "beta": 98.57}, "sites": [["Pd", "4i", 0.283, 0, 0.8611], ["Pt", "2a", 0, 0, 0], ["Ag", "4i", 0.4308, 0, 0.2798], ["Au", "4i", 0.1443, 0, 0.423]], "relaxed_in": "r²SCAN", "starting_structure": "a calculated one from the Alexandria database"}, "ground_state": {"method": "r²SCAN", "program": "dft", "energy_above_hull_meV_per_atom": 39, "magnetic_order": "none"}, "notes_on_the_results": {"notes": ["The plasma frequency is 4.51 eV at 4° from the normal to the ab plane, 4.09 at 4° from a and 3.84 along b, with a root mean square of 4.16. On their own k-mesh, these sums have 0.47 states per eV and atom at the Fermi level.", "The resistivity times λ is 14.9 × 10⁻¹⁶ Ω m² at 5° from [101], 16.9 at 24° from c and 20.4 along b, with a harmonic mean of 17.1."]}, "run_times": {"this_property": ["r²SCAN single point with band energies, 21 runs (7 atoms, 400 k-points): from 11 s (bands at 199 k-points) to 21 s (bands at 1,241 k-points) on 16 vCPUs (AMD EPYC), summing to 6.0 min.", "BoltzTraP2, band interpolation and Boltzmann transport, 3 runs (7 atoms, 6 bands): from 7 s (199 irreducible k-points) to 22 s (1,403 irreducible k-points) on 4 vCPUs (AMD EPYC), summing to 41 s.", "BoltzTraP2, band interpolation and Boltzmann transport, 2 runs (7 atoms, 6 bands): 47 s (4,095 irreducible k-points) and 9.2 min (11,165 irreducible k-points) on 32 vCPUs (AMD EPYC).", "Together these used 7.0 vCPU-hours."]}}